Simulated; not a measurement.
{"formula": "Ca2MgPt4Sn3", "space_group": "P-4m2", "property": "relaxed structure and formation energy", "method": {"name": "r²SCAN", "program": "our DFT code", "known_error": "On alloys and other crystals with few anions or none in our tests, it missed measured formation enthalpies by 0.05 eV per atom and volumes by 1.5% on average. Its competing phases and elements may have used any of our builds. Put on one zero, their energies agreed within 0.13 meV per atom in nine of ten, but about one magnetic run in fifty ended in another state."}, "notes": ["The values with spin–orbit coupling rest on a further run, with no atom moved. All the others leave it out. In our tests on six compounds, our DFT code and VASP differed by 0.01 eV per atom on average in the coupling's effect on the formation energy.", "The hull is built from a list of measured and predicted phases of these elements, in the same method. Most of those were relaxed by a learned potential and then loosely by DFT, which in a few left the potential's cell as it was.", "In our tests the cohesive energies of 22 transition metals missed by 0.4 eV per atom on average, and a compound carries its elements' errors in proportion.", "The states at the Fermi level are averaged over about 0.1 eV.", "A label such as Pt1 counts that element's sites, in the structure's order.", "The formation energy is relative to fcc Ca, hcp Mg, fcc Pt and grey Sn.", "Our list of phases has no other structure of this formula, so none was compared.", "r²SCAN puts grey tin, the reference for Sn, about 0.1 eV per atom too far below white tin, the metal (against the real difference in Mehl et al., arXiv:2010.07168). So a metal's formation energy can be about 0.1 eV too high for each Sn atom, as our fit to measured intermetallics also finds, with a wide scatter. That changes its energy above the hull only where elemental Sn is a competing phase."], "structure": {"cell": {"a": 4.42, "c": 11.164}, "sites": [["Ca", "2g", 0, 0.5, 0.2551], ["Mg", "1a", 0, 0, 0], ["Pt", "1c", 0.5, 0.5, 0.5], ["Pt", "1d", 0, 0, 0.5], ["Pt", "2g", 0, 0.5, 0.8641], ["Sn", "1b", 0.5, 0.5, 0], ["Sn", "2g", 0, 0.5, 0.6314]], "relaxed_in": "r²SCAN", "before_relaxation": {"source": "a calculated one from the Alexandria database", "space_group": "P-4m2", "cell": {"a": 4.32, "c": 11.774}, "sites": [["Ca", "2g", 0, 0.5, 0.2474], ["Mg", "1a", 0, 0, 0], ["Pt", "1c", 0.5, 0.5, 0.5], ["Pt", "1d", 0, 0, 0.5], ["Pt", "2g", 0, 0.5, 0.8595], ["Sn", "1b", 0.5, 0.5, 0], ["Sn", "2g", 0, 0.5, 0.6358]]}}, "values": {"formation_energy_eV_per_atom": -0.83, "energy_above_hull_meV_per_atom": 74, "cohesive_energy_eV_per_atom": 4.67, "band_gap_eV": 0.0, "states_at_fermi_level_per_eV_per_atom": 0.51, "unenhanced_sommerfeld_coefficient_mJ_per_K2_per_mol_of_atoms": 1.2, "density_g_per_cm3": 9.45, "volume_Å3_per_atom": 21.81, "magnetic_order": "none", "formation_energy_with_spin_orbit_eV_per_atom": -0.8, "band_gap_with_spin_orbit_eV": 0.0, "states_at_fermi_level_with_spin_orbit_per_eV_per_atom": 0.51, "dimensions_of_bonding": 3, "is_polar": false, "nearest_neighbours_Å": {"Pt–Sn": 2.6, "Mg–Pt": 2.68, "Ca–Sn": 3.37}, "neighbours": {"Ca": "6 Sn (4 at 3.37 and 2 at 3.61 Å), 8 Pt (4 at 3.40 and 4 at 3.52 Å) and 2 Mg at 3.61 Å [1 more Sn at 4.20 Å]", "Mg": "4 Pt at 2.68 Å, 4 Sn at 3.13 Å and 4 Ca at 3.61 Å [distorted cuboctahedron]", "Pt1 and Pt2": "4 Sn at 2.65 Å, 4 Pt at 3.13 Å and 4 Ca at 3.52 Å", "Pt3": "3 Sn (1 at 2.60 and 2 at 2.68 Å), 2 Mg at 2.68 Å and 4 Ca at 3.40 Å", "Sn1": "4 Pt at 2.68 Å, 4 Mg at 3.13 Å and 4 Ca at 3.61 Å [distorted cuboctahedron]", "Sn2": "5 Pt (1 at 2.60 and 4 at 2.65 Å) and 4 Ca at 3.37 Å"}, "lowest_mixture_of_other_formulas": [{"formula": "CaPtSn", "space_group": "Pnma", "share_of_atoms": 0.6, "formation_energy_eV_per_atom": -1.0, "structure_is_from": "the Materials Project"}, {"formula": "MgPt", "space_group": "P4/mmm", "share_of_atoms": 0.2, "formation_energy_eV_per_atom": -0.912, "structure_is_by_analogy": true}, {"formula": "PtSn", "space_group": "P6_3/mmc", "share_of_atoms": 0.2, "formation_energy_eV_per_atom": -0.607, "structure_is_from": "the Materials Project"}], "energy_above_that_mixture_meV_per_atom": 74}, "notes_on_the_results": {"notes": ["DFT reaches this structure both by itself and after a learned potential has taken the relaxation's first steps. No distortion of lower symmetry was looked for, except any that an order of spins or orbitals brings, so the crystal may be unstable against one.", "No lower state came from starting with parallel or opposed spins."]}, "run_times": {"relaxation_and_ground_state": ["The learned potential PET-MAD, first guess at the structure, which DFT may not use (10 atoms): 15 s on 4 vCPUs (AMD EPYC).", "Our DFT code, r²SCAN single point, 9 runs: from 23 s (10 atoms, 144 k-points, spin-polarised, light settings) to 1.9 min (20 atoms, 72 k-points, spin-polarised, light settings) on 4 vCPUs (Intel Xeon), summing to 7.4 min.", "Our DFT code, r²SCAN single point, 2 runs (20 atoms, 72 k-points, spin-polarised, light settings): 19 to 44 s each on 16 vCPUs.", "Our DFT code, r²SCAN relaxation, 2 runs (10 atoms): 13 s (196 k-points, 9 steps) and 27 s (384 k-points, 5 steps) on 16 vCPUs.", "Our DFT code, r²SCAN relaxation, 2 runs (10 atoms): 16 s (72 k-points, 3 steps) and 34 s (100 k-points, 6 steps) on 4 vCPUs (Intel Xeon).", "Our DFT code, r²SCAN single point with band energies (10 atoms, 196 k-points, bands at 121 k-points): 12 s on 16 vCPUs (AMD EPYC).", "Our DFT code, r²SCAN single point with density of states (10 atoms, 147 k-points, 1,176-point k-mesh for the density of states): 16 s on 16 vCPUs (AMD EPYC).", "Our DFT code, r²SCAN+SOC single point with density of states (10 atoms, 147 k-points, 1,176-point k-mesh for the density of states): 38 s on 16 vCPUs (AMD EPYC).", "Together these used 79 vCPU-minutes."]}}